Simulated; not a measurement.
{"formula": "Sm3Au3Bi4", "space_group": "I-43d", "property": "point defect", "of": {"defect": "O on Bi's site"}, "method": {"name": "HSE06 supercell at one k-point, with the atoms held where r²SCAN+rVV10 left them after a search in PBEsol, and corrected for its size", "program": "VASP 6.6.1, with our DFT code for the band gap and the permittivities, our DFT code for the step to the valence-band top, and pydefect 0.10.1 for the correction", "known_error": "Twenty donors' levels were 0.13 eV from measured ones on average, but the eight deeper than 0.1 eV were 0.3 off and the worst 1.2. Any check of this hybrid's levels against measurement, here or in the notes, used r²SCAN's step from the supercell's highest filled level to the valence-band top. None was repeated with the hybrid's own step, which is used here. That step is calculated in our DFT code, and is taken to be the same in VASP."}, "notes": ["Charges from +1 to −3 were calculated, in a supercell of 60 atoms whose images lie 10.1 Å apart. There, at one mean-value k-point, away from Γ, VASP relaxed 21 defect structures with PBEsol, and then, with r²SCAN+rVV10, the best at each charge that the defect held. A relaxation stops, often at its first step in the second functional, once it is predicted to gain under 4 meV more in the first or 8 meV in the second, and that gain is counted. One that runs out of steps may have up to 50 meV left. The size correction (after Kumagai and Oba) uses a static permittivity of 36.", "Only the nearest neighbours are listed, so longer bonds may be left out.", "The remaining notes are on the crystal's structure and ground state.", "Sm is calculated as trivalent, with its 4f electrons held in the core, so their moment and levels are left out. Its PAW file is pslibrary's, regenerated with an added f projector that was set by agreement with VASP.", "Sm's empty 4f level may really lie below the conduction band, and narrow the gap.", "Without spin–orbit coupling, the gap in r²SCAN+rVV10 of a compound of Pb, Bi or Po can be far wider than the real one, as it is in PbTe and Bi₂Te₃."], "caution": "Some of these results are doubtful; see the notes after them.", "values": {"host_band_gap_eV": 0.77, "stable_charges": null, "transition_levels": [{"charges": "+1/0", "above_valence_band_eV": null, "below_conduction_band_eV": null}, {"charges": "0/-1", "above_valence_band_eV": 0.45, "below_conduction_band_eV": 0.32}, {"charges": "-1/-2", "above_valence_band_eV": 0.6, "below_conduction_band_eV": 0.17}, {"charges": "-2/-3", "above_valence_band_eV": 0.68, "below_conduction_band_eV": 0.09}]}, "structure": {"cell": {"a": 10.136}, "sites": [["Sm", "12a", 0.375, 0, 0.25], ["Au", "12b", 0.875, 0, 0.25], ["Bi", "16c", 0.0896, 0.0896, 0.0896]], "relaxed_in": "r²SCAN+rVV10", "starting_structure": "a calculated one from the Materials Project"}, "ground_state": {"method": "r²SCAN+rVV10", "program": "our DFT code", "energy_above_hull_meV_per_atom": 0, "magnetic_order_without_4f_moments": "none"}, "notes_on_the_results": {"notes": ["VASP then ran HSE06 on five of the defect's structures and on the perfect cell, with the atoms held. Those are the states that were stable in r²SCAN or might become so, and the hybrid hasn't tested any other charge. The valence-band top is the perfect cell's highest level, moved by HSE06's own step from its k-point to the true top, and the gap of 0.8 eV is HSE06's by our DFT code. Spin–orbit coupling is left out, and may narrow that gap by up to about 1 eV. The 4f electrons of Sm are held in the core, so any band edge, level or trapping that they would bring is left out. The step from the perfect cell's highest filled level to the valence-band top is 0.17 eV, by two HSE06 runs in our DFT code on r²SCAN+rVV10's structures: the perfect supercell at its one k-point, and the crystal's own cell on a k-mesh. Having only one k-point shifts that level, usually downwards through the exact exchange, and counting the step from it cancels that error.", "A carrier is widely spread in the hybrid. In so small a cell its exchange with itself and the size correction then make its level too deep, so that isn't settled.", "As the Fermi level rises through the gap, the defect's charge seems to go from +1 to 0, then −1, then −2, then −3. (+1/0) isn't settled, and came out 0.32 eV above the valence-band top and 0.45 eV below the conduction-band bottom. (0/−1) lies 0.45 eV above the valence-band top and 0.32 eV below the conduction-band bottom. (−1/−2) lies 0.60 eV above the valence-band top and 0.17 eV below the conduction-band bottom. (−2/−3) lies 0.68 eV above the valence-band top and 0.09 eV below the conduction-band bottom.", "Counting from the valence-band top, the study from r²SCAN+rVV10's energies, in the same gap, has (+1/−1) at 0.29 eV; (−1/−2) at 0.60 eV; (−2/−3) at 0.68 eV.", "At a charge of +1, it has 3 Sm at 2.26 Å, where Bi had 3 Au at 2.86 Å and 6 Sm at 3.44 to 3.58 Å (of which 3 Sm are now 4.64 Å away and 3 Au are now 3.59 to 3.62 Å away), and lies 1.3 Å off the site. At a charge of 0, with one unpaired electron and 52% of the atoms' spin on four Sm, one O, one Bi and one Au, it has 3 Sm at 2.25 Å, where Bi had 3 Au at 2.86 Å and 6 Sm at 3.44 to 3.58 Å (of which 3 Sm are now 4.65 to 4.67 Å away and 3 Au are now 3.57 to 3.62 Å away), and lies 1.4 Å off the site. At a charge of −1, it has 3 Sm at 2.23 Å, where Bi had 3 Au at 2.86 Å and 6 Sm at 3.44 to 3.58 Å (of which 3 Sm are now 4.64 to 4.73 Å away and 3 Au are now 3.53 to 3.64 Å away), and lies 1.5 Å off the site. At a charge of −2, with one unpaired electron and 52% of the atoms' spin on one Au, four Sm and two Bi, it has 3 Sm at 2.23 Å, where Bi had 3 Au at 2.86 Å and 6 Sm at 3.44 to 3.58 Å (of which 3 Sm are now 4.60 to 4.72 Å away and 3 Au are now 3.52 to 3.62 Å away), and lies 1.5 Å off the site. At a charge of −3, it has 3 Sm at 2.22 Å, where Bi had 3 Au at 2.86 Å and 6 Sm at 3.44 to 3.58 Å (of which 3 Sm are now 4.57 to 4.70 Å away and 3 Au are now 3.50 to 3.61 Å away), and lies 1.5 Å off the site.", "At a charge of +1 a carrier has a wide orbital, which in so small a cell gains up to 0.08 eV too much by exchange with itself, so it may be bound that much less.", "That near the conduction-band bottom, and at so high a charge, (−1/−2) and (−2/−3) may not lie in the gap at all, given the error of the correction for the cell's size. Not every starting structure settled in the search for a distortion that traps a hole at a charge of −1, so a lower state at a charge of 0 may have been missed.", "The charges −1 and −2 are stable by 0.07 eV at most, which is within this method's error, so they may not all be stable.", "The remaining notes are on the crystal's structure and ground state.", "A further run in VASP shows that spin–orbit coupling may open, close or invert a gap in the ground state."]}, "run_times": {"this_property": ["Our DFT code, r²SCAN single point, 2 runs (20 atoms): 16 s (3×3×3 k-mesh) and 39 s (5×5×5 k-mesh) on 4 vCPUs (Intel Xeon).", "Our DFT code, r²SCAN single point with band energies, 2 runs (20 atoms, 4×4×4 k-mesh): 16 s (bands at 20 k-points) and 30 s (bands at 19 k-points) on 16 vCPUs (Intel Xeon).", "Our DFT code, r²SCAN single point with band energies (20 atoms, 32 k-points, bands at 4 k-points): 34 s on 4 vCPUs (Intel Xeon).", "Our DFT code, HSE06 single point with band energies (20 atoms, 3×3×3 k-mesh, bands at 1 k-point): 1.7 min on 16 vCPUs (AMD EPYC).", "Our DFT code, r²SCAN DFPT Γ-point phonons, permittivity and Born charges with their ground state (20 atoms, 5×5×5 k-mesh, 10×10×10 k-mesh for the field's response in a reduced basis): 19 min on 32 vCPUs (Intel Xeon).", "pydefect, finite-size charge corrections, 29 runs: 2 to 3 s each on 4 vCPUs (AMD EPYC), summing to 71 s.", "Our DFT code, HSE06 single point of the perfect supercell for the step to the valence-band top (60 atoms, 1 k-point): 42 s on 16 vCPUs (Intel Xeon).", "Our DFT code, HSE06 single point with band edges for the step to the valence-band top (20 atoms, 64 k-points): 1.8 min on 16 vCPUs (Intel Xeon).", "Its runs, timed or not, include those on the perfect crystal, and the semilocal search for the defect's structures."]}}